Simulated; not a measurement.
{"material": "V₃Ir on GaAs(110)", "family": "metallic compounds on III–V and II–VI semiconductors", "design": {"semiconductor": "GaAs", "face": "(110)", "contact": "V3Ir"}, "name": "V₃Ir on GaAs(110)", "semiconductor": "GaAs", "semiconductor_face": "(110)", "contact": "V3Ir", "contact_structure": "relaxed from COD 1523683", "contact_space_group": "Pm-3n", "spin": "none, so any magnetic order is left out", "terminating_element": null, "segregated_element": null, "method": "Periodic cells of alternating semiconductor and contact, each with two interfaces and its own orientation of the contact, which takes the strain. The learned potential PET-MAD chose each cell's endings and arrangement. Our DFT code then relaxed all but the semiconductor's middle in r²SCAN (PAW, 480 eV). A barrier joins r²SCAN's Fermi level to the bulk's HSE06 band edges through the electrostatic potential in that middle, with spin–orbit coupling in the valence edge. It and the interface energy are means of the cell's two interfaces. The interface energy is against the bulk semiconductor and the strained contact, whose strain energy is the learned potential's, at the chemical potentials given, and against the pure element for any added atoms. A relaxation has settled once its forces are under 0.12 eV/Å and the next step promises under 0.03 eV, or once they are under 0.35 eV/Å and two steps have gained under 0.03 eV.", "check_against_measurements": {"summary": "This method failed its comparison with measurements on such contacts. Against 47 published barriers of cleanly laid contacts on III–V crystals, nearly all pure metals and two on an antimony-covered face, it was 0.30 eV off (root mean square), and 0.19 eV too low on average. The difference between two contacts on one crystal was 0.22 eV off, which is worse than the 0.17 eV of predicting none, though the difference between two semiconductors under one metal did beat that. These compounds, the ordered alloys and interface energies are unchecked. So these values are this method's, and aren't known to be a real contact's.", "properties": {}}, "notes": ["arsenic's chemical potential is against its layers as r²SCAN relaxed them, which lie much further apart than in grey arsenic", "every interface is clean and at 0 K; the search lets the outer 3 to 4 Å of each crystal mix, which for a reactive metal can take up most or all of the contact, as that may be only 11 Å thick", "the search is short and can miss the lowest arrangement, and the barriers have no image lowering or band bending", "the k-mesh is shifted to leave out the zone's centre, so states at a band's very edge aren't sampled; a negative barrier means that the Fermi level lies in the band, and its size is rough", "VASP supplied the band edges' small steps from the k-mesh to the true extrema, and the spin–orbit shift"], "caution": "Some of these results are doubtful; see the notes after them.", "electron_barrier_eV": 0.63, "hole_barrier_eV": 0.59, "hse06_band_gap_eV": 1.23, "interface_energy_J_per_m2": 1.51, "values_are": "means over the cells", "cells_without_a_result": 0, "barrier_standard_error_eV": 0.1, "barrier_standard_error_is": "from the difference between a cell's two interfaces", "chemical_potentials_against_the_elements_eV": {"Ga": -0.45, "As": -0.45, "V": -0.38, "Ir": -1.13}, "cells": [{"contact_face": "(110)", "contact_strains_percent": [3.3, 3.3], "area_angstrom2": 68.2, "formula": "As39Ga38Ir12V48", "electron_barrier_eV": 0.59, "hole_barrier_eV": 0.63, "interface_energy_J_per_m2": 1.39, "rough_electron_barriers_at_the_semiconductors_upper_and_lower_faces_from_the_field_in_its_middle_eV": [0.66, 0.53], "k_mesh": [4, 4, 1], "largest_force_eV_per_angstrom": 0.106, "relaxation_settled": true, "thickest_mixed_layer_angstrom": 1.7, "contact_atoms": 60, "contact_atoms_over_3.6_angstrom_from_the_semiconductors": 34, "structure_from_the_learned_potential": {"lattice_angstrom": [[4.01, 5.671, 0.0], [-8.019, 5.671, 0.0], [-3.017, -1.358, 37.428]], "species": ["V", "V", "V", "V", "Ir", "Ir", "Ir", "Ir", "V", "V", "V", "V", "V", "V", "V", "V", "V", "V", "Ga", "V", "As", "Ga", "As", "As", "As", "As", "As", "Ga", "Ga", "Ga", "Ga", "Ga", "Ga", "As", "As", "As", "Ga", "As", "Ga", "As", "Ga", "As", "Ga", "As", "Ga", "As", "Ga", "As", "Ga", "As", "Ga", "As", "Ga", "As", "Ga", "As", "Ga", "As", "Ga", "As", "Ga", "As", "Ga", "As", "Ga", "As", "Ga", "As", "Ga", "As", "Ga", "As", "Ga", "As", "Ga", "As", "Ga", "As", "As", "As", "Ga", "As", "Ga", "Ga", "Ga", "Ga", "As", "As", "As", "Ga", "As", "V", "V", "Ga", "Ga", "As", "As", "V", "V", "V", "Ga", "V", "V", "V", "V", "V", "V", "V", "V", "Ir", "Ir", "Ir", "Ir", "V", "V", "V", "V", "V", "V", "V", "V", "V", "V", "V", "V", "Ir", "Ir", "Ir", "Ir", "V", "V", "V", "V", "V", "V", "V", "V"], "cartesian_positions_angstrom": [[-0.175, 5.173, -15.993], [0.796, 2.284, -16.008], [-3.242, 5.124, -15.973], [-4.211, 8.033, -15.994], [-1.736, 2.994, -15.175], [-1.721, 7.277, -15.144], [2.327, 4.465, -15.163], [-5.714, 5.887, -15.147], [-0.235, 0.857, -14.284], [-4.26, 3.708, -14.306], [-3.153, 9.465, -14.308], [0.801, 6.615, -14.191], [0.341, 3.63, -13.748], [-1.737, 5.139, -13.647], [-3.729, 6.618, -13.598], [-5.637, 8.013, -13.59], [-2.175, 2.432, -12.62], [2.714, 5.219, -12.588], [-1.31, 7.703, -12.563], [-6.182, 5.154, -12.7], [0.208, 5.254, -12.05], [0.387, 1.73, -12.015], [-3.595, 4.562, -12.053], [-3.882, 8.906, -12.023], [-6.182, 6.946, -10.023], [2.047, 7.239, -10.186], [-1.948, 7.272, -10.071], [-4.136, 11.078, -10.084], [-3.961, 5.818, -9.957], [0.007, 5.912, -9.72], [-6.036, 8.443, -8.032], [-1.96, 2.852, -8.041], [-1.988, 8.561, -8.002], [-4.056, 9.854, -7.994], [-3.98, 4.286, -8.035], [0.04, 4.242, -7.992], [-4.01, 5.671, -6.015], [-2.005, 7.088, -6.015], [0.0, 0.0, -6.015], [-6.015, 7.088, -6.015], [0.0, 5.671, -6.015], [-2.005, 1.418, -6.015], [-2.005, 8.506, -4.01], [-4.01, 4.253, -4.01], [2.005, 2.835, -4.01], [-4.01, 9.924, -4.01], [-2.005, 2.835, -4.01], [0.0, 4.253, -4.01], [-4.01, 5.671, -2.005], [-2.005, 7.088, -2.005], [0.0, 0.0, -2.005], [-6.015, 7.088, -2.005], [0.0, 5.671, -2.005], [-2.005, 1.418, -2.005], [-2.005, 8.506, 0.0], [-4.01, 4.253, 0.0], [2.005, 2.835, 0.0], [-4.01, 9.924, 0.0], [-2.005, 2.835, 0.0], [0.0, 4.253, 0.0], [-4.01, 5.671, 2.005], [-2.005, 7.088, 2.005], [0.0, 0.0, 2.005], [-6.015, 7.088, 2.005], [0.0, 5.671, 2.005], [-2.005, 1.418, 2.005], [-2.005, 8.506, 4.01], [-4.01, 4.253, 4.01], [2.005, 2.835, 4.01], [-4.01, 9.924, 4.01], [-2.005, 2.835, 4.01], [0.0, 4.253, 4.01], [-4.01, 5.671, 6.015], [-2.005, 7.088, 6.015], [0.0, 0.0, 6.015], [-6.015, 7.088, 6.015], [0.0, 5.671, 6.015], [-2.005, 1.418, 6.015], [-4.081, 4.072, 7.872], [0.036, 4.273, 8.002], [-5.94, 8.595, 7.974], [-3.995, 10.047, 8.18], [-1.97, 2.84, 8.032], [-2.161, 8.445, 8.035], [-3.979, 5.374, 9.808], [0.051, 5.842, 9.888], [-2.062, 7.027, 10.007], [-5.878, 7.2, 10.071], [2.042, 7.332, 10.236], [-4.097, 11.397, 10.482], [0.274, 3.971, 11.64], [-5.19, 9.204, 11.704], [-3.934, 6.819, 11.746], [-6.688, 7.15, 12.51], [1.548, 5.926, 12.519], [-2.75, 4.704, 12.552], [-2.774, 8.853, 12.562], [-1.334, 2.594, 12.934], [-4.162, 10.811, 13.208], [-5.167, 5.143, 13.293], [-0.21, 7.778, 13.344], [-0.692, 5.166, 14.025], [1.332, 3.765, 14.037], [-4.724, 8.048, 14.052], [-2.692, 6.665, 14.122], [-3.199, 3.836, 14.897], [1.821, 6.668, 14.9], [-7.223, 6.636, 14.927], [-2.227, 9.446, 14.963], [-0.7, 3.091, 15.651], [-4.737, 10.17, 15.702], [-4.72, 5.933, 15.72], [-0.711, 7.316, 15.77], [0.803, 5.212, 16.506], [-2.228, 5.195, 16.523], [-6.236, 8.038, 16.528], [-3.238, 8.066, 16.565], [-4.712, 3.807, 17.36], [-0.716, 0.961, 17.334], [-2.705, 2.384, 17.333], [-6.73, 5.216, 17.36], [-4.228, 6.627, 18.181], [-0.219, 3.787, 18.14], [-1.213, 6.63, 18.166], [-5.22, 9.483, 18.171], [-2.716, 4.507, 18.993], [-6.728, 7.347, 18.984], [-2.716, 8.757, 19.001], [1.287, 5.922, 18.975], [-5.22, 5.227, 19.865], [-1.204, 2.394, 19.797], [-0.216, 8.041, 19.826], [-4.229, 10.877, 19.812], [-2.725, 6.624, 20.659], [1.298, 3.802, 20.631], [-0.718, 5.211, 20.651], [-4.723, 8.059, 20.642]]}, "structure_relaxed_in_r2scan": {"lattice_angstrom": [[4.01, 5.671, 0.0], [-8.019, 5.671, 0.0], [-3.015, -1.364, 37.411]], "species": ["V", "V", "V", "V", "Ir", "Ir", "Ir", "Ir", "V", "V", "V", "V", "V", "V", "V", "V", "V", "V", "Ga", "V", "As", "Ga", "As", "As", "As", "As", "As", "Ga", "Ga", "Ga", "Ga", "Ga", "Ga", "As", "As", "As", "Ga", "As", "Ga", "As", "Ga", "As", "Ga", "As", "Ga", "As", "Ga", "As", "Ga", "As", "Ga", "As", "Ga", "As", "Ga", "As", "Ga", "As", "Ga", "As", "Ga", "As", "Ga", "As", "Ga", "As", "Ga", "As", "Ga", "As", "Ga", "As", "Ga", "As", "Ga", "As", "Ga", "As", "As", "As", "Ga", "As", "Ga", "Ga", "Ga", "Ga", "As", "As", "As", "Ga", "As", "V", "V", "Ga", "Ga", "As", "As", "V", "V", "V", "Ga", "V", "V", "V", "V", "V", "V", "V", "V", "Ir", "Ir", "Ir", "Ir", "V", "V", "V", "V", "V", "V", "V", "V", "V", "V", "V", "V", "Ir", "Ir", "Ir", "Ir", "V", "V", "V", "V", "V", "V", "V", "V"], "cartesian_positions_angstrom": [[-0.189, 5.18, -15.982], [0.803, 2.292, -15.989], [-3.236, 5.119, -15.948], [-4.217, 8.026, -15.983], [-1.738, 2.994, -15.164], [-1.719, 7.286, -15.171], [2.316, 4.476, -15.169], [-5.704, 5.881, -15.145], [-0.227, 0.846, -14.306], [-4.267, 3.685, -14.309], [-3.174, 9.464, -14.323], [0.802, 6.634, -14.226], [0.314, 3.642, -13.761], [-1.746, 5.13, -13.659], [-3.738, 6.606, -13.613], [-5.635, 8.042, -13.596], [-2.165, 2.421, -12.632], [2.747, 5.252, -12.631], [-1.356, 7.66, -12.583], [-6.185, 5.258, -12.705], [0.232, 5.318, -12.086], [0.394, 1.772, -12.023], [-3.605, 4.572, -12.057], [-3.878, 8.918, -12.003], [-6.191, 6.921, -10.001], [2.058, 7.269, -10.151], [-1.953, 7.26, -10.058], [-4.164, 11.096, -10.062], [-3.967, 5.807, -9.951], [0.032, 5.92, -9.737], [-6.047, 8.432, -8.032], [-1.953, 2.864, -8.027], [-1.994, 8.554, -8.004], [-4.064, 9.842, -7.985], [-3.982, 4.282, -8.021], [0.047, 4.25, -7.991], [-4.01, 5.671, -6.015], [-2.005, 7.088, -6.015], [0.0, 0.0, -6.015], [-6.015, 7.088, -6.015], [0.0, 5.671, -6.015], [-2.005, 1.418, -6.015], [-2.005, 8.506, -4.01], [-4.01, 4.253, -4.01], [2.005, 2.835, -4.01], [-4.01, 9.924, -4.01], [-2.005, 2.835, -4.01], [0.0, 4.253, -4.01], [-4.01, 5.671, -2.005], [-2.005, 7.088, -2.005], [0.0, 0.0, -2.005], [-6.015, 7.088, -2.005], [0.0, 5.671, -2.005], [-2.005, 1.418, -2.005], [-2.005, 8.506, 0.0], [-4.01, 4.253, 0.0], [2.005, 2.835, 0.0], [-4.01, 9.924, 0.0], [-2.005, 2.835, 0.0], [0.0, 4.253, 0.0], [-4.01, 5.671, 2.005], [-2.005, 7.088, 2.005], [0.0, 0.0, 2.005], [-6.015, 7.088, 2.005], [0.0, 5.671, 2.005], [-2.005, 1.418, 2.005], [-2.005, 8.506, 4.01], [-4.01, 4.253, 4.01], [2.005, 2.835, 4.01], [-4.01, 9.924, 4.01], [-2.005, 2.835, 4.01], [0.0, 4.253, 4.01], [-4.01, 5.671, 6.015], [-2.005, 7.088, 6.015], [0.0, 0.0, 6.015], [-6.015, 7.088, 6.015], [0.0, 5.671, 6.015], [-2.005, 1.418, 6.015], [-4.074, 4.081, 7.88], [0.039, 4.261, 7.985], [-5.932, 8.595, 7.983], [-3.977, 10.049, 8.158], [-1.974, 2.84, 8.042], [-2.138, 8.436, 8.039], [-3.992, 5.399, 9.824], [0.052, 5.8, 9.887], [-2.061, 6.983, 9.972], [-5.904, 7.17, 10.053], [2.037, 7.316, 10.218], [-4.08, 11.411, 10.448], [0.273, 3.946, 11.654], [-5.193, 9.183, 11.668], [-3.961, 6.878, 11.818], [-6.692, 7.148, 12.542], [1.506, 5.941, 12.51], [-2.742, 4.719, 12.538], [-2.781, 8.865, 12.555], [-1.376, 2.62, 12.953], [-4.187, 10.829, 13.221], [-5.17, 5.127, 13.267], [-0.29, 7.784, 13.346], [-0.677, 5.163, 14.05], [1.346, 3.779, 14.049], [-4.754, 8.051, 14.073], [-2.719, 6.672, 14.116], [-3.205, 3.846, 14.862], [1.815, 6.675, 14.876], [-7.235, 6.663, 14.934], [-2.226, 9.435, 14.964], [-0.716, 3.096, 15.658], [-4.714, 10.188, 15.702], [-4.731, 5.913, 15.711], [-0.689, 7.325, 15.786], [0.814, 5.208, 16.492], [-2.223, 5.215, 16.508], [-6.223, 8.039, 16.522], [-3.249, 8.057, 16.556], [-4.704, 3.808, 17.352], [-0.721, 0.967, 17.318], [-2.705, 2.384, 17.318], [-6.72, 5.221, 17.34], [-4.212, 6.64, 18.166], [-0.216, 3.79, 18.126], [-1.204, 6.631, 18.159], [-5.231, 9.478, 18.155], [-2.706, 4.506, 18.989], [-6.729, 7.349, 18.982], [-2.718, 8.767, 18.989], [1.294, 5.916, 18.969], [-5.22, 5.22, 19.832], [-1.207, 2.38, 19.784], [-0.217, 8.043, 19.805], [-4.218, 10.884, 19.8], [-2.714, 6.637, 20.636], [1.309, 3.809, 20.631], [-0.705, 5.219, 20.637], [-4.727, 8.064, 20.626]]}}, {"contact_face": "(110)", "contact_strains_percent": [-2.6, -2.6], "area_angstrom2": 90.9, "formula": "As52Ga52Ir19V66", "electron_barrier_eV": 0.68, "hole_barrier_eV": 0.55, "interface_energy_J_per_m2": 1.62, "rough_electron_barriers_at_the_semiconductors_upper_and_lower_faces_from_the_field_in_its_middle_eV": [0.48, 0.88], "k_mesh": [4, 2, 1], "largest_force_eV_per_angstrom": 0.044, "relaxation_settled": true, "thickest_mixed_layer_angstrom": 0.7, "contact_atoms": 85, "contact_atoms_over_3.6_angstrom_from_the_semiconductors": 49, "structure_from_the_learned_potential": {"lattice_angstrom": [[8.019, 0.0, 0.0], [0.0, 11.341, 0.0], [0.004, -4.914, 38.027]], "species": ["Ir", "Ir", "Ir", "Ir", "Ir", "Ir", "V", "V", "V", "V", "V", "V", "V", "V", "V", "V", "V", "As", "Ga", "Ga", "V", "V", "V", "As", "Ga", "As", "As", "Ga", "As", "As", "As", "Ga", "As", "Ga", "Ga", "Ga", "Ga", "Ga", "Ga", "Ga", "As", "As", "As", "As", "Ga", "As", "Ga", "As", "Ga", "As", "Ga", "As", "Ga", "As", "Ga", "As", "Ga", "As", "Ga", "As", "Ga", "As", "Ga", "As", "Ga", "As", "Ga", "As", "Ga", "As", "Ga", "As", "Ga", "As", "Ga", "As", "Ga", "As", "Ga", "As", "Ga", "As", "Ga", "As", "Ga", "As", "Ga", "As", "Ga", "As", "Ga", "As", "Ga", "As", "Ga", "As", "Ga", "As", "Ga", "As", "As", "As", "As", "As", "Ga", "Ga", "Ga", "Ga", "Ga", "Ga", "Ga", "Ga", "As", "As", "As", "As", "As", "Ga", "As", "Ga", "As", "Ir", "As", "Ga", "Ga", "V", "V", "V", "V", "V", "V", "V", "V", "V", "V", "V", "V", "V", "V", "V", "V", "Ir", "Ir", "Ir", "Ir", "Ir", "Ir", "V", "V", "V", "V", "V", "V", "V", "V", "V", "V", "V", "V", "V", "V", "V", "V", "V", "V", "Ir", "Ir", "Ir", "Ir", "Ir", "Ir", "V", "V", "V", "V", "V", "V", "V", "V", "V", "V", "V", "V", "V", "V", "V", "V", "V", "V"], "cartesian_positions_angstrom": [[7.078, 5.554, -15.593], [3.066, 5.567, -15.537], [4.465, 9.317, -15.516], [0.464, 9.342, -15.455], [1.784, 1.784, -15.406], [5.79, 1.772, -15.413], [6.532, 7.904, -14.7], [3.85, 0.442, -14.591], [0.972, 4.107, -14.592], [1.172, 6.948, -14.559], [6.397, 10.667, -14.508], [3.756, 3.23, -14.515], [2.556, 9.35, -13.905], [4.903, 5.793, -13.898], [6.317, 3.768, -13.792], [7.789, 1.774, -13.74], [1.198, 11.204, -13.749], [7.353, 6.017, -13.092], [4.83, 8.472, -12.98], [2.483, 5.082, -12.933], [7.775, 8.632, -12.918], [2.422, 2.264, -12.714], [5.304, 1.569, -12.624], [3.298, 11.187, -12.271], [2.422, 7.558, -12.215], [7.241, 11.071, -12.216], [4.491, 3.869, -12.028], [0.26, 3.682, -11.896], [6.211, 7.184, -10.25], [1.875, 1.651, -10.118], [5.89, 1.55, -10.025], [0.015, 5.452, -10.061], [2.101, 6.856, -9.945], [4.275, 5.646, -10.001], [7.913, 11.555, -9.814], [3.85, 11.557, -9.801], [6.06, 8.418, -8.111], [2.042, 8.481, -8.053], [1.969, 2.881, -8.015], [5.972, 2.87, -7.975], [4.038, 9.877, -8.043], [0.02, 9.893, -8.041], [4.014, 4.266, -7.993], [7.98, 4.246, -7.949], [0.0, 0.0, -6.015], [6.015, 7.088, -6.015], [0.0, 5.671, -6.015], [6.015, 1.418, -6.015], [4.01, 0.0, -6.015], [2.005, 7.088, -6.015], [4.01, 5.671, -6.015], [2.005, 1.418, -6.015], [2.005, 2.835, -4.01], [0.0, 9.924, -4.01], [2.005, 8.506, -4.01], [0.0, 4.253, -4.01], [6.015, 2.835, -4.01], [4.01, 9.924, -4.01], [6.015, 8.506, -4.01], [4.01, 4.253, -4.01], [4.01, 5.671, -2.005], [2.005, 1.418, -2.005], [4.01, 11.341, -2.005], [2.005, 7.088, -2.005], [8.019, 5.671, -2.005], [6.015, 1.418, -2.005], [8.019, 11.341, -2.005], [6.015, 7.088, -2.005], [6.015, 8.506, 0.0], [4.01, 4.253, 0.0], [6.015, 2.835, 0.0], [4.01, 9.924, 0.0], [2.005, 8.506, 0.0], [0.0, 4.253, 0.0], [2.005, 2.835, 0.0], [0.0, 9.924, 0.0], [0.0, 0.0, 2.005], [6.015, 7.088, 2.005], [0.0, 5.671, 2.005], [6.015, 1.418, 2.005], [4.01, 0.0, 2.005], [2.005, 7.088, 2.005], [4.01, 5.671, 2.005], [2.005, 1.418, 2.005], [2.005, 2.835, 4.01], [0.0, 9.924, 4.01], [2.005, 8.506, 4.01], [0.0, 4.253, 4.01], [6.015, 2.835, 4.01], [4.01, 9.924, 4.01], [6.015, 8.506, 4.01], [4.01, 4.253, 4.01], [4.01, 5.671, 6.015], [2.005, 1.418, 6.015], [4.01, 0.0, 6.015], [2.005, 7.088, 6.015], [0.0, 5.671, 6.015], [6.015, 1.418, 6.015], [0.0, 0.0, 6.015], [6.015, 7.088, 6.015], [0.011, 4.22, 8.006], [4.001, 9.872, 8.001], [8.013, 9.936, 8.01], [4.009, 4.272, 8.097], [1.969, 8.52, 7.954], [2.039, 2.83, 8.033], [6.018, 2.834, 8.036], [6.041, 8.501, 8.04], [7.977, 5.868, 9.792], [3.874, 6.006, 9.851], [4.051, 11.241, 9.991], [0.093, 11.334, 9.993], [6.033, 1.307, 10.037], [1.861, 7.339, 10.033], [2.08, 1.408, 10.085], [5.969, 7.217, 10.179], [7.571, 3.953, 11.67], [5.657, 2.418, 12.232], [4.281, 10.058, 12.275], [1.784, 2.596, 12.267], [0.537, 10.353, 12.305], [7.174, 6.395, 12.365], [3.321, 6.162, 12.466], [1.256, 7.827, 12.95], [6.268, 8.584, 13.095], [6.467, 11.435, 13.107], [3.653, 1.012, 13.143], [1.178, 4.973, 13.206], [3.845, 3.931, 13.23], [2.382, 10.084, 13.972], [6.45, 4.428, 13.993], [3.74, 8.157, 14.018], [7.771, 2.525, 14.011], [5.207, 6.302, 14.052], [1.086, 0.677, 14.07], [5.111, 2.018, 14.743], [5.11, 10.526, 14.757], [2.44, 3.01, 14.789], [7.798, 9.651, 14.838], [7.815, 6.804, 14.877], [2.468, 5.854, 14.908], [1.767, 8.205, 15.703], [7.093, 0.635, 15.699], [0.442, 4.426, 15.712], [5.787, 8.206, 15.728], [3.106, 0.636, 15.712], [4.46, 4.406, 15.734], [1.106, 2.072, 16.549], [3.767, 9.624, 16.542], [6.475, 5.833, 16.581], [1.084, 10.566, 16.566], [3.793, 6.777, 16.587], [6.45, 2.991, 16.536], [7.791, 8.205, 17.438], [2.442, 4.421, 17.418], [5.106, 0.629, 17.383], [6.442, 10.086, 17.41], [1.112, 6.312, 17.438], [3.782, 2.526, 17.396], [7.77, 1.108, 18.267], [2.433, 8.666, 18.264], [5.139, 4.903, 18.268], [2.425, 11.497, 18.265], [5.119, 7.731, 18.271], [7.796, 3.95, 18.276], [4.43, 10.08, 19.119], [7.128, 6.32, 19.149], [1.772, 2.527, 19.104], [0.427, 10.084, 19.134], [3.124, 6.318, 19.136], [5.784, 2.534, 19.104], [6.431, 11.498, 19.95], [1.104, 7.727, 20.026], [3.762, 3.944, 19.975], [6.452, 8.672, 20.018], [1.117, 4.907, 20.001], [3.775, 1.107, 19.957], [5.124, 6.31, 20.861], [7.815, 2.552, 20.819], [2.421, 10.081, 20.864], [3.783, 8.214, 20.866], [6.482, 4.426, 20.83], [1.084, 0.634, 20.81], [5.088, 10.545, 21.692], [7.78, 6.763, 21.755], [2.44, 3.002, 21.651], [7.772, 9.594, 21.717], [2.457, 5.868, 21.682], [5.098, 2.068, 21.607]]}, "structure_relaxed_in_r2scan": {"lattice_angstrom": [[8.019, 0.0, 0.0], [0.0, 11.341, 0.0], [0.004, -4.902, 38.045]], "species": ["Ir", "Ir", "Ir", "Ir", "Ir", "Ir", "V", "V", "V", "V", "V", "V", "V", "V", "V", "V", "V", "As", "Ga", "Ga", "V", "V", "V", "As", "Ga", "As", "As", "Ga", "As", "As", "As", "Ga", "As", "Ga", "Ga", "Ga", "Ga", "Ga", "Ga", "Ga", "As", "As", "As", "As", "Ga", "As", "Ga", "As", "Ga", "As", "Ga", "As", "Ga", "As", "Ga", "As", "Ga", "As", "Ga", "As", "Ga", "As", "Ga", "As", "Ga", "As", "Ga", "As", "Ga", "As", "Ga", "As", "Ga", "As", "Ga", "As", "Ga", "As", "Ga", "As", "Ga", "As", "Ga", "As", "Ga", "As", "Ga", "As", "Ga", "As", "Ga", "As", "Ga", "As", "Ga", "As", "Ga", "As", "Ga", "As", "As", "As", "As", "As", "Ga", "Ga", "Ga", "Ga", "Ga", "Ga", "Ga", "Ga", "As", "As", "As", "As", "As", "Ga", "As", "Ga", "As", "Ir", "As", "Ga", "Ga", "V", "V", "V", "V", "V", "V", "V", "V", "V", "V", "V", "V", "V", "V", "V", "V", "Ir", "Ir", "Ir", "Ir", "Ir", "Ir", "V", "V", "V", "V", "V", "V", "V", "V", "V", "V", "V", "V", "V", "V", "V", "V", "V", "V", "Ir", "Ir", "Ir", "Ir", "Ir", "Ir", "V", "V", "V", "V", "V", "V", "V", "V", "V", "V", "V", "V", "V", "V", "V", "V", "V", "V"], "cartesian_positions_angstrom": [[7.093, 5.558, -15.584], [3.076, 5.513, -15.539], [4.467, 9.323, -15.543], [0.461, 9.323, -15.464], [1.789, 1.779, -15.415], [5.786, 1.748, -15.431], [6.516, 7.921, -14.714], [3.841, 0.421, -14.592], [0.989, 4.083, -14.621], [1.216, 6.92, -14.536], [6.394, 10.671, -14.491], [3.763, 3.205, -14.497], [2.526, 9.335, -13.962], [4.938, 5.773, -13.931], [6.31, 3.756, -13.814], [7.78, 1.763, -13.781], [1.21, 11.21, -13.748], [7.386, 6.02, -13.125], [4.818, 8.57, -12.988], [2.495, 5.098, -12.952], [7.726, 8.677, -12.94], [2.399, 2.218, -12.716], [5.332, 1.606, -12.64], [3.338, 11.132, -12.275], [2.38, 7.622, -12.191], [7.266, 11.102, -12.218], [4.49, 3.918, -12.008], [0.248, 3.669, -11.914], [6.239, 7.169, -10.242], [1.877, 1.651, -10.11], [5.856, 1.555, -10.011], [0.038, 5.427, -10.084], [2.106, 6.847, -9.941], [4.294, 5.661, -9.98], [7.901, 11.577, -9.808], [3.842, 11.529, -9.814], [6.062, 8.416, -8.114], [2.038, 8.472, -8.055], [1.964, 2.885, -8.008], [5.971, 2.873, -7.971], [4.036, 9.868, -8.032], [0.019, 9.896, -8.038], [4.009, 4.264, -7.982], [7.979, 4.249, -7.948], [0.0, 0.0, -6.015], [6.015, 7.088, -6.015], [0.0, 5.671, -6.015], [6.015, 1.418, -6.015], [4.01, 0.0, -6.015], [2.005, 7.088, -6.015], [4.01, 5.671, -6.015], [2.005, 1.418, -6.015], [2.005, 2.835, -4.01], [0.0, 9.924, -4.01], [2.005, 8.506, -4.01], [0.0, 4.253, -4.01], [6.015, 2.835, -4.01], [4.01, 9.924, -4.01], [6.015, 8.506, -4.01], [4.01, 4.253, -4.01], [4.01, 5.671, -2.005], [2.005, 1.418, -2.005], [4.01, 11.341, -2.005], [2.005, 7.088, -2.005], [8.019, 5.671, -2.005], [6.015, 1.418, -2.005], [8.019, 11.341, -2.005], [6.015, 7.088, -2.005], [6.015, 8.506, 0.0], [4.01, 4.253, 0.0], [6.015, 2.835, 0.0], [4.01, 9.924, 0.0], [2.005, 8.506, 0.0], [0.0, 4.253, 0.0], [2.005, 2.835, 0.0], [0.0, 9.924, 0.0], [0.0, 0.0, 2.005], [6.015, 7.088, 2.005], [0.0, 5.671, 2.005], [6.015, 1.418, 2.005], [4.01, 0.0, 2.005], [2.005, 7.088, 2.005], [4.01, 5.671, 2.005], [2.005, 1.418, 2.005], [2.005, 2.835, 4.01], [0.0, 9.924, 4.01], [2.005, 8.506, 4.01], [0.0, 4.253, 4.01], [6.015, 2.835, 4.01], [4.01, 9.924, 4.01], [6.015, 8.506, 4.01], [4.01, 4.253, 4.01], [4.01, 5.671, 6.015], [2.005, 1.418, 6.015], [4.01, 0.0, 6.015], [2.005, 7.088, 6.015], [0.0, 5.671, 6.015], [6.015, 1.418, 6.015], [0.0, 0.0, 6.015], [6.015, 7.088, 6.015], [0.007, 4.22, 8.007], [4.021, 9.869, 7.977], [8.016, 9.939, 8.003], [4.01, 4.264, 8.091], [1.985, 8.544, 7.936], [2.037, 2.819, 8.049], [6.016, 2.819, 8.051], [6.056, 8.479, 8.061], [7.972, 5.91, 9.753], [3.868, 5.995, 9.856], [4.039, 11.225, 9.984], [0.085, 11.322, 10.012], [6.02, 1.298, 10.05], [1.865, 7.364, 10.004], [2.078, 1.394, 10.1], [5.956, 7.217, 10.189], [7.611, 3.96, 11.614], [5.672, 2.432, 12.231], [4.306, 10.069, 12.291], [1.808, 2.622, 12.255], [0.521, 10.348, 12.318], [7.21, 6.387, 12.36], [3.338, 6.136, 12.488], [1.313, 7.775, 12.908], [6.264, 8.564, 13.072], [6.452, 11.449, 13.113], [3.654, 1.03, 13.133], [1.175, 4.94, 13.229], [3.854, 3.913, 13.264], [2.381, 10.09, 13.978], [6.429, 4.412, 13.934], [3.767, 8.162, 14.054], [7.759, 2.539, 14.007], [5.216, 6.289, 14.06], [1.079, 0.696, 14.057], [5.097, 2.023, 14.738], [5.113, 10.537, 14.801], [2.433, 3.012, 14.794], [7.799, 9.654, 14.819], [7.837, 6.796, 14.846], [2.472, 5.876, 14.911], [1.772, 8.211, 15.686], [7.093, 0.639, 15.685], [0.428, 4.438, 15.712], [5.797, 8.203, 15.717], [3.109, 0.637, 15.694], [4.465, 4.413, 15.745], [1.101, 2.062, 16.535], [3.763, 9.644, 16.554], [6.473, 5.828, 16.585], [1.087, 10.574, 16.561], [3.806, 6.775, 16.596], [6.458, 3.005, 16.535], [7.793, 8.207, 17.42], [2.44, 4.418, 17.411], [5.111, 0.638, 17.385], [6.445, 10.087, 17.397], [1.114, 6.318, 17.424], [3.78, 2.525, 17.394], [7.774, 1.118, 18.256], [2.435, 8.674, 18.25], [5.14, 4.908, 18.273], [2.426, 11.504, 18.265], [5.122, 7.732, 18.268], [7.794, 3.945, 18.271], [4.436, 10.082, 19.136], [7.134, 6.322, 19.154], [1.773, 2.528, 19.118], [0.426, 10.086, 19.134], [3.114, 6.32, 19.143], [5.782, 2.535, 19.114], [6.44, 11.501, 19.98], [1.105, 7.727, 20.035], [3.762, 3.949, 20.002], [6.454, 8.672, 20.022], [1.112, 4.903, 20.007], [3.771, 1.104, 19.971], [5.13, 6.311, 20.878], [7.808, 2.551, 20.847], [2.424, 10.08, 20.873], [3.778, 8.202, 20.894], [6.493, 4.431, 20.836], [1.084, 0.641, 20.831], [5.113, 10.528, 21.712], [7.791, 6.758, 21.77], [2.459, 2.982, 21.69], [7.773, 9.601, 21.712], [2.446, 5.881, 21.694], [5.086, 2.066, 21.623]]}}], "notes_on_the_results": {"notes": ["the chemical potentials given are in the middle of the range that the two crystals allow; the search could add or remove atoms at those, as if from a reservoir, and the interface energy includes what that gained; had the two crystals been their only source, with pure elements left over, the same cells would give about 2.0 J/m², or less if those elements reacted in turn", "in 1 of its 2 cells the two crystals have mixed, so the interface isn't abrupt: the barrier there is that of the mixed layer found, and not of the contact's own crystal and face, and the interface energy includes the heat of that reaction, as far as this thin cell and short search let it go", "the calculated gap is 0.2 to 0.4 eV narrower than the measured one"]}, "run_times": ["structure search with the learned potential PET-MAD, 2 runs (137 to 189 atoms): 726 to 1,013 s each on 16 vCPUs (AMD EPYC, Intel Xeon).", "r²SCAN relaxation in our DFT code (137 atoms): 430 s on 16 vCPUs (Intel Xeon).", "r²SCAN single point in our DFT code (137 atoms): 1,861 s on 16 vCPUs (Intel Xeon).", "r²SCAN relaxation in our DFT code (189 atoms): 211 s on 60 vCPUs (AMD EPYC).", "r²SCAN single point in our DFT code (189 atoms): 151 s on 60 vCPUs (AMD EPYC)."]}